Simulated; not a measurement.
{"material": "amorphous Zr₆₀Sr₄₀ oxide", "nominal_atomic_percent": {"O": 61.54, "Sr": 15.38, "Zr": 23.08}, "how_its_cells_were_made": "The learned potential PET-MAD-S 1.6 cooled 6 melts of about 100 atoms (starting temperature 3700 to 4200 K) at 82 to 93 K/ps, with its pressure corrected to DFT's, to 45% of their starting temperature, and then to 300 K in a few ps. VASP, in r²SCAN+rVV10 without spin, then relaxed each glass's atoms and volume at 0 K. Springs kept the hot anions from pairing. So fast a quench leaves more disorder than a real glass has, and the composition may really crystallise or unmix.", "cell": "Number 4 of 6. One cell's values scatter about the glass's.", "atoms_in_the_cell": {"O": 61, "Sr": 15, "Zr": 23}, "structure": {"method": "A learned potential's quench, last relaxed in r²SCAN+rVV10 by our DFT code.", "cubic_cell_side_angstrom": 11.385, "positions_angstrom": {"O": [[0.83, 4.85, 7.79], [0.47, 3.13, 0.37], [7.28, 2.11, 8.18], [6.3, 6.83, 0.42], [8.61, 6.64, 10.42], [2.71, 9.01, 4.79], [6.83, 3.75, 10.74], [10.37, 2.79, 9.05], [8.38, 1.01, 10.48], [0.18, 5.31, 2.28], [5.79, 2.19, 3.5], [10.5, 7.06, 8.45], [6.43, 10.22, 10.96], [3.31, 10.46, 8.6], [4.38, 4.13, 5.83], [1.78, 7.92, 8.08], [10.39, 3.16, 6.02], [10.21, 11.37, 1.2], [11.12, 2.27, 2.91], [0.34, 8.12, 3.05], [10.29, 10.72, 4.15], [0.04, 7.48, 11.3], [6.31, 4.67, 2.5], [2.85, 2.52, 3.64], [7.3, 4.13, 5.4], [7.65, 0.08, 2.18], [2.62, 6.01, 10.58], [6.7, 10.92, 5.9], [8.64, 8.91, 0.17], [3.74, 8.01, 2.56], [3.23, 3.26, 8.73], [4.89, 0.87, 9.91], [8.73, 7.88, 3.71], [8.67, 4.6, 8.01], [4.94, 8.64, 9.58], [10.77, 6.07, 5.26], [3.95, 1.07, 6.9], [8.15, 1.49, 4.33], [11.33, 8.74, 6.05], [1.09, 1.21, 8.3], [2.78, 8.85, 11.07], [6.52, 6.59, 8.91], [4.22, 11.09, 1.24], [3.19, 5.4, 3.23], [8.27, 6.69, 6.33], [1.81, 10.69, 2.77], [5.09, 7.43, 5.12], [9.42, 4.19, 11.13], [5.85, 9.75, 3.29], [4.1, 3.22, 1.14], [10.87, 10.08, 9.92], [2.12, 6.12, 5.81], [8.97, 5.86, 1.8], [4.28, 0.07, 4.38], [8.19, 8.76, 8.78], [9.37, 4.49, 3.82], [1.41, 11.3, 5.61], [2.3, 0.41, 10.7], [8.63, 2.64, 1.89], [1.87, 2.92, 6.18], [3.93, 6.0, 8.17]], "Sr": [[2.0, 6.7, 1.37], [0.77, 9.73, 0.75], [6.01, 2.29, 6.29], [6.5, 7.44, 2.86], [2.13, 1.64, 1.49], [0.19, 5.14, 10.16], [6.96, 11.25, 8.69], [4.53, 4.55, 10.33], [8.8, 9.15, 5.66], [5.97, 1.66, 0.62], [11.17, 1.11, 10.46], [0.93, 4.12, 4.27], [5.9, 5.85, 6.61], [4.42, 9.86, 6.42], [0.94, 10.21, 7.89]], "Zr": [[10.19, 6.69, 3.26], [0.23, 2.89, 7.5], [2.96, 4.55, 7.15], [9.67, 0.89, 3.03], [10.41, 3.79, 1.56], [3.82, 10.01, 2.89], [7.76, 5.34, 0.37], [9.15, 4.76, 5.85], [7.61, 3.4, 3.47], [10.08, 8.29, 10.18], [0.71, 9.77, 4.32], [2.77, 1.28, 5.28], [8.37, 10.85, 0.44], [0.48, 6.93, 6.85], [3.34, 7.11, 4.41], [4.38, 3.77, 2.98], [4.12, 10.38, 10.65], [3.15, 7.54, 9.46], [6.43, 0.14, 3.98], [6.81, 8.16, 10.36], [3.13, 1.19, 8.88], [8.4, 6.59, 8.31], [8.38, 3.01, 9.5]]}}, "density": {"method": "The volume that VASP's r²SCAN+rVV10 gave after the learned potential's quench.", "known_error": "It was 4% from the measured density (root mean square) in 45 oxide glasses and dense films.", "g_per_cm3": 4.94}, "thermal_conductivity": {"method": "Calculated by the harmonic theory of Allen and Feldman, in r²SCAN+rVV10 without spin, by our plane-wave PAW DFT code. That relaxed the cell's atoms again at its volume, to 0.003 eV/Å, and found its force constants by perturbation theory, at 500 eV and Γ. They were interpolated to 4×4×4 wavevectors, with the long-ranged forces of the Born charges. A mode's diffusivity sums its couplings to the others by the heat flux, and we gave that sum's delta function a Gaussian's standard deviation of 0.99 meV, which is four spacings of the lower half of the modes. The modes have Bose–Einstein statistics, and the structure is frozen at every temperature. Anharmonicity, the long free paths of sound waves, any electrons' heat and a film's interfaces are left out.", "known_error": "It usually reads low, and it failed its check on films. For about 55 bulk oxide glasses at room temperature, it gave a median 0.8 of the measured value, and 0.65 to 1.1 for eight in ten. About a quarter of those were measured as diffusivities, which we multiplied by our own heat capacities. For 19 oxide and nitride films the median was 0.8 too, but that range was 0.5 to 1.6, and it predicted the changes between one laboratory's films no better than assuming none. In–Zn and In–Ga–Zn oxides read 0.45 to 0.75, and no oxide of Hf or Zr could be checked. Other temperatures are nearly unchecked, and the cold values can be much lower still, as Si₃N₄'s was at 100 K.", "at_300_k_w_per_m_k": 0.769, "along_x_y_and_z_at_300_k_w_per_m_k": [0.762, 0.813, 0.734], "by_temperature_w_per_m_k": {"100 K": 0.416, "150 K": 0.559, "200 K": 0.657, "250 K": 0.724, "300 K": 0.769, "400 K": 0.824, "500 K": 0.854, "600 K": 0.872}}, "dielectric_response": {"method": "Perturbation theory in r²SCAN+rVV10 by our DFT code, on a shifted 2×2×2 mesh, with the ions' part from the harmonic modes at Γ. One soft mode can dominate that part in a cell.", "known_error": "These weren't themselves checked against measurements. In 356 oxide cells both constants were a median 2% above those of a method in VASP, whose static constant erred by about 25% against measured oxides. That one was 1.6 to 1.8 times too high for five of nine films with much La or Zr, and only 0.4 to 0.6 of the four highest measured constants, those of Nb₂O₅, SrTa₂O₆, LaLuO₃ and a bismuth borate.", "electronic_dielectric_constant": 3.88, "static_dielectric_constant": 17.5, "mean_born_charges_e": {"O": -2.43, "Sr": 2.53, "Zr": 4.79}}, "run_times": ["r²SCAN+rVV10 relaxation, perturbation theory with a field and Allen–Feldman sums in our DFT code (99 atoms): 706 s on 16 vCPUs (AMD EPYC)."]}